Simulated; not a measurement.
{"formula": "ScZr2", "space_group": "Cmcm", "property": "optical response and colour of a metal", "method": {"name": "r²SCAN", "program": "dft", "known_error": "In our tests on 21 metals, its reflectance near 633 nm missed the measured one by 4 percentage points in the median, but by 19 to 28 in copper, TiN and AuAl₂, and in an earlier test by 38 in VN."}, "notes": ["The spectrum is that of independent particles, without local fields or spin–orbit coupling. The free electrons' damping isn't calculated, but taken as 0.1 eV. The transitions between bands are smeared by 0.1 eV, and their lifetimes, which would smooth peaks and dips, are left out.", "A reflectance is a flat surface's at normal incidence, and the colour is that of its mirror reflection in daylight. They and ε are means over polarisations. The film is free-standing and has that mean ε, and the sunlight is AM1.5G. The sphere is far smaller than the wavelength, and a value for a range is a mean over photon energy.", "The lowest plasmon is taken as the first energy at which ε₁ rises through zero with an ε₂ under 2, or under 5 if that zero is sharp. The strongest peak of energy loss can lie far higher. Over 8 eV ε₁ often grazes zero, so the plasmon can be many eV wide, and another zero could have counted. Its energy hasn't been tested against measurement."], "values": {"unscreened_plasma_energy_of_free_electrons_eV": 3.1, "polarisation_of_plasmon_and_onset": "none, as they are those of the mean ε", "lowest_plasmon_eV": 8.96, "interband_onset_eV": null, "reflectance_percent": {"450 nm": 59, "550 nm": 60, "633 nm": 59, "650 nm": 59}, "permittivity_at_633_nm": {"ε1": -0.98, "ε2": 25}, "interband_ε2": {"0.5 eV": 53, "0.75 eV": 45, "1 eV": 44, "1.25 eV": 31, "1.5 eV": 33, "2 eV": 25, "3 eV": 15, "5 eV": 7.0}, "plasmonic_quality_−ε1/ε2_at_633_nm": 0.04, "colour_CIELAB": {"L*": 82, "a*": 0, "b*": 1, "C*": 1}, "sunlight_absorbed_by_an_opaque_piece_percent": 40, "daylight_through_a_10_nm_film_percent": 18, "width_of_hyperbolic_range_eV": 0.0, "absorption_of_a_small_sphere_in_water_um2_per_um3": {"400 to 700 nm": 13, "700 to 1350 nm": 4.3}, "mean_interband_ε2_from_800_to_2500_nm": 40}, "structure": {"cell": {"a": 9.845, "b": 5.637, "c": 5.123}, "sites": [["Sc", "4c", 0, 0.1702, 0.25], ["Zr", "8g", 0.1685, 0.6657, 0.25]], "relaxed_in": "r²SCAN", "starting_structure": "a calculated one from the Open Quantum Materials Database"}, "ground_state": {"method": "r²SCAN", "program": "dft", "energy_above_hull_meV_per_atom": 8, "magnetic_order": "none"}, "notes_on_the_results": {"notes": ["The mean ε₁ first rises through zero at 0.57 eV, but with an ε₂ of 53 that is too damped to count as a plasmon. The lowest zero that is sharp, or has little loss, is the plasmon at 8.96 eV. By axis, the lowest plasmons are: 6.96 eV (a zero at 0.50 eV is too damped) along a, 6.98 eV (a zero at 0.59 eV is too damped) along b and none under 8 eV (a zero at 0.59 eV is too damped) along c.", "Up to 8 eV, the mean ε₂ of the transitions between bands has a local peak of 4.9 at 7.8 eV. It is already over 1 at 0.3 eV, the lowest energy that is looked at, so no onset is given. A clear window, in which it stays under 1 just above the plasmon, is looked for only where the plasmon lies under 5 eV.", "At 633 nm, by axis, ε is 5.0 + 24i along a, 4.4 + 26i along b and −12 + 25i along c. Depending on the polarisation, it reflects 54% along a, 55% along b and 68% along c, a contrast of 14 points.", "The absorption of a small sphere of it in water has no strong, clear peak between 0.5 and 5 eV, but rises to 76 μm² per μm³ by 5 eV. The sphere's plasmon needs ε₁ near −3.5 and a small ε₂.", "From 6.96 eV to 7.79 eV, ε₁ is negative for one polarisation and positive for another, and that is the widest of several such stretches. But to count as hyperbolic it has to be larger in size than ε₂ in both, and no such range is 0.05 eV wide. Within that stretch it comes nearest at 7.24 eV, where ε is 0.84 + 2.6i along a, 1.1 + 2.8i along b and −1.1 + 2.9i along c."]}, "run_times": {"this_property": ["r²SCAN single point with independent-particle optics (6 atoms, 448 k-points, 71 empty bands): 12 min on 4 vCPUs (AMD EPYC)."]}}